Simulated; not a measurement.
{"formula": "CaPtZn4", "space_group": "F-43m", "property": "orbital make-up of the electronic states", "method": {"name": "r²SCAN, with Löwdin's projections of the states", "program": "our DFT code", "known_error": "In our tests on 61 crystals, our DFT code and VASP agreed within 0.05 eV on a centre and 1 point on a share nine times in ten, but another choice of orbitals often changes a share by 10 to 60% of itself, and typically moves a centre by 0.1 eV, or by 0.3 for an early metal's d and 0.7 for a metal's p."}, "notes": ["Our DFT code projects the states on free atoms' orbitals, made orthogonal by Löwdin's method, and our own script averages over energy, so counts and shares are approximate.", "A shell's centre is the mean energy of the middle 80% of its filled states, over all its element's atoms, and its marks are the means around their 10% and 90% points. Its count includes its share of the bonds, so a formally empty shell has one too.", "In our tests against measurement (in arXiv:1505.05245 and arXiv:2007.11150), r²SCAN put the d states of Zn and Cd 1.6 to 3.2 eV too high.", "Energies are from the valence-band top, and states are counted down to −12 eV, or −17 for Zn 3d. A shell may have gaps between its marks, so its centre is a mean and needn't be a level. Weight in a distant band can pull a mark far out, and the centre too.", "The shares of the highest filled and the lowest empty state are means over any states that are degenerate with them. Those within 0.3 eV can differ, since a flatter band nearby can outweigh that state.", "The empty d shell of Ca is projected on for the shares, and not for the counts.", "The d shell of Ca is wide enough to take in part of the neighbours' states, so its weight in the filled states can be too high.", "These states are calculated without spin–orbit coupling, which would split Pt 5d.", "The remaining notes are on the crystal's structure and ground state.", "In an intermetallic compound, boride, carbide or silicide of a transition metal, the gap in r²SCAN can be too wide as well as too narrow."], "caution": "Some of these results are doubtful; see the notes after them.", "structure": {"cell": {"a": 7.196}, "sites": [["Ca", "4a", 0, 0, 0], ["Pt", "4c", 0.25, 0.25, 0.25], ["Zn", "16e", 0.6238, 0.6238, 0.6238]], "relaxed_in": "r²SCAN", "starting_structure": "a calculated one from the Alexandria database"}, "values": {"filled_shells": {"Pt 5d": {"electrons_per_atom": 9.3, "centre_eV": -3.43, "lower_mark_eV": -4.7, "upper_mark_eV": -2.3}, "Zn 3d": {"electrons_per_atom": 10.0, "centre_eV": -8.17, "lower_mark_eV": -8.8, "upper_mark_eV": -7.6}}, "shares_within_0.3_eV_of_the_valence_band_top_percent": {"Ca 3d": 22, "Pt 5d": 4, "Zn 3d": 1, "the rest": 73}, "shares_within_0.3_eV_of_the_conduction_band_bottom_percent": {"Pt 5d": 21, "Ca 3d": 2, "Zn 3d": 1, "the rest": 76}, "shares_of_the_highest_filled_state_percent": {"Ca 3d": 24, "Pt 5d": 3, "Zn 3d": 1, "the rest": 72}, "shares_of_the_lowest_empty_state_percent": {"Pt 5d": 26, "Zn 3d": 1, "the rest": 72}}, "ground_state": {"method": "r²SCAN", "program": "our DFT code", "energy_above_hull_meV_per_atom": 37, "magnetic_order": "none"}, "notes_on_the_results": {"notes": ["The rest of the states lies in shells that aren't named, such as most elements' outer s, or in no orbital, as between the atoms. At the valence-band top and conduction-band bottom it is so large that the named shells are a poor description. Most metals' empty p shells aren't projected on, so their neighbours' counts and shares take in part of that weight."]}, "run_times": {"this_property": ["Our DFT code, r²SCAN single point with density of states, 2 runs (6 atoms, 9×9×9 k-mesh, 13×13×13 k-mesh for the density of states): 21 to 23 s each on 4 vCPUs (AMD EPYC).", "Of these, the runs added for the analysis of the shells (methods run: r²SCAN) used 84 vCPU-seconds.", "Of these, the runs added for the analysis of the band edges (methods run: r²SCAN) used 92 vCPU-seconds.", "A calculation may also rest on runs that weren't added for it."]}}